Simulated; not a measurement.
{"formula": "Ta4S9Br8", "space_group": "I4mm", "property": "refractive index and optical absorption", "method": {"name": "r²SCAN+rVV10 by independent particles, moved to HSE06's gap, without excitons, local fields, phonons or spin–orbit coupling", "program": "dft", "known_error": "In our tests on three crystals of molecules or rare-gas atoms the refractive index was 6 to 9% too high, partly because their relaxed cells are denser than the measured ones."}, "notes": ["The onsets rest on HSE06's gap, which is too narrow in such crystals, and leave out excitons, which lower a real edge and so take back much of that error, or reverse it. In our two tests, that gap lay 0.3 and 0.4 eV above the measured edge of absorption.", "Coordinates of k are in the reciprocal axes of the conventional cell."], "caution": "The crystal's structure or ground state is in some doubt; see the notes after the results.", "structure": {"cell": {"a": 12.779, "c": 6.946}, "sites": [["Ta", "8d", 0.1828, 0, 0], ["S", "2a", 0, 0, 0.1113], ["S", "8c", 0.1348, 0.1348, 0.7552], ["S", "8c", 0.197, 0.197, 0.0042], ["Br", "8d", 0.2334, 0, 0.346], ["Br", "8d", 0.3604, 0, 0.8552]], "relaxed_in": "r²SCAN+rVV10", "starting_structure": "a measured one from the Crystallography Open Database"}, "values": {"refractive_index_at_long_wavelengths": 2.58, "electronic_permittivity": 6.65, "refractive_index_at_589_nm": 2.12, "refractive_index_at_589_nm_by_polarisation": {"across c": 1.9, "along c": 2.56}, "birefringence_at_long_wavelengths": 0.26, "birefringence_at_589_nm": 0.662, "abbe_number": null, "onset_of_direct_absorption_at_1_per_μm_eV": 1.87, "onset_above_band_gap_eV": 0.06, "onset_of_direct_absorption_at_10_per_μm_eV": 1.87, "direct_absorption_at_589_nm_per_μm": 7.1, "efficiency_of_an_ideal_solar_cell_0.5_μm_thick_by_direct_absorption_percent": 22.2}, "ground_state": {"method": "r²SCAN+rVV10", "program": "dft", "energy_above_hull_meV_per_atom": 3, "magnetic_order": "none"}, "notes_on_the_results": {"notes": ["Every transition is moved up by 0.45 eV, which makes the least direct gap 1.87 eV, as in HSE06. The band gap in HSE06 is 1.81 eV, and without phonons nothing is absorbed between the two.", "The transition across r²SCAN+rVV10's least direct gap, at a point near k = (0.23, 0, 0.42), is weak: its Kane energy 2|p|²/m is 0.38 eV, as a mean over polarisations (0.57 across c and 0.00 along c). The first transition at that point whose mean Kane energy is 1 eV or more lies 2.29 eV higher. But absorption is strong just above that gap, so the transition across the least direct gap doesn't describe the edge.", "The polarisations' onsets lie close together: their spread, from where one reaches 1 per μm to where all do, is 0.08 eV.", "Up to 9 eV, the mean ε₂, smoothed by 0.1 eV, has 5 peaks, of which the lowest in energy and the most prominent are 5.4 at 2.0 eV, 8.5 at 2.6 eV, 4.8 at 3.3 eV and 6.7 at 5.7 eV.", "Light of 589 nm lies above the direct gap, so the index there is the real part of a complex one, which we haven't tested and which can change fast with the wavelength. The mean index doesn't rise from 656 nm to 486, where it is 3.92 and 3.81, so it has no Abbe number.", "Sunlight (AM1.5G) offers 19.4 mA/cm² above the band gap of 1.81 eV, of which a film 500 nm thick on a mirror, with no reflection at its front, absorbs 16.0 by direct transitions. With only the radiative loss of a perfect absorber with that gap, a film's efficiency would be 22.2%.", "The remaining notes are on the crystal's structure and ground state.", "In our tests on crystals of molecules, so narrow a gap in r²SCAN+rVV10 was typically 25 to 40% narrower than HSE06's."]}, "run_times": {"this_property": ["HSE06 single point with band energies (21 atoms, 45 k-points, bands at 6 k-points): 86 s on 32 vCPUs (Intel Xeon).", "r²SCAN+rVV10 single point with independent-particle optics (21 atoms, 32 k-points, 16-point k-mesh for the optics, 203 bands, k·p interpolation between the k-points): 96 s on 4 vCPUs (AMD EPYC).", "r²SCAN+rVV10 single point with independent-particle optics (21 atoms, 32 k-points, 1 k-point for the optics, 52 empty bands): 84 s on 4 vCPUs (AMD EPYC).", "Together these used 58 vCPU-minutes."]}}